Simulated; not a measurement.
{"formula": "Y6SiAs2Se3", "space_group": "C2/m", "property": "orbital make-up of the electronic states", "method": {"name": "r²SCAN, with Löwdin's projections of the states", "program": "our DFT code", "known_error": "In our tests on 61 crystals, our DFT code and VASP agreed within 0.05 eV on a centre and 1 point on a share nine times in ten, but another choice of orbitals often changes a share by 10 to 60% of itself, and typically moves a centre by 0.1 eV, or by 0.3 for an early metal's d and 0.7 for a metal's p."}, "notes": ["Our DFT code projects the states on free atoms' orbitals, made orthogonal by Löwdin's method, and our own script averages over energy, so counts and shares are approximate.", "A shell's centre is the mean energy of the middle 80% of its filled states, over all its element's atoms, and its marks are the means around their 10% and 90% points. Its count includes its share of the bonds, so a formally empty shell has one too.", "Energies are from the Fermi level, and states are counted down to −17 eV. A shell may have gaps between its marks, so its centre is a mean and needn't be a level. Weight in a distant band can pull a mark far out, and the centre too.", "Densities of states are of both spins, and are converged to about 5%, except beside narrow peaks and in dips. Those at the Fermi level are averaged over about 0.1 eV, so beside a steep edge they take in its tail.", "The rest of the states lies in shells that aren't named, such as most elements' outer s, or in no orbital, as between the atoms. Most metals' empty p shells aren't projected on, so their neighbours' counts and shares take in part of that weight.", "The d shell of Y is wide enough to take in part of the neighbours' states, so its weight in the filled states and at the Fermi level can be too high.", "These states are calculated without spin–orbit coupling, which would split Se 4p."], "structure": {"cell": {"a": 17.926, "b": 4.1, "c": 8.243, "beta": 103.57}, "sites": [["Y", "4i", 0.1614, 0, 0.0878], ["Y", "4i", 0.1691, 0, 0.5762], ["Y", "4i", 0.4983, 0, 0.7616], ["Si", "2a", 0, 0, 0], ["As", "4i", 0.3328, 0, 0.6656], ["Se", "2c", 0, 0, 0.5], ["Se", "4i", 0.3319, 0, 0.1675]], "relaxed_in": "r²SCAN", "starting_structure": "a calculated one from the Alexandria database"}, "values": {"filled_shells": {"Y 4d": {"electrons_per_atom": 2.0, "centre_eV": null, "lower_mark_eV": null, "upper_mark_eV": -0.7}, "Si 3p": {"electrons_per_atom": 3.3, "centre_eV": -1.94, "lower_mark_eV": -3.5, "upper_mark_eV": -1.3}, "As 4s": {"electrons_per_atom": 1.5, "centre_eV": -11.37, "lower_mark_eV": -11.6, "upper_mark_eV": -11.0}, "As 4p": {"electrons_per_atom": 4.0, "centre_eV": -3.23, "lower_mark_eV": -4.5, "upper_mark_eV": -2.4}, "Se 4p": {"electrons_per_atom": 4.7, "centre_eV": -4.71, "lower_mark_eV": -5.6, "upper_mark_eV": -3.4}}, "states_at_the_fermi_level_per_eV_per_atom": 0.28, "mean_states_per_eV_per_atom_in_ranges_from_the_fermi_level": {"−1.5 to 0 eV": 0.16, "−0.3 to 0 eV": 0.25, "0 to 0.3 eV": 0.31, "0 to 1.5 eV": 0.46}, "shares_at_the_fermi_level_percent": {"Y 4d": 83, "Se 4p": 6, "As 4p": 4, "Si 3p": 3, "the rest": 5}, "states_at_the_fermi_level_per_eV_per_atom_of_its_element": {"Y 4d": 0.47, "Si 3p": 0.1, "As 4s": 0.003, "As 4p": 0.068, "Se 4p": 0.063}}, "ground_state": {"method": "r²SCAN", "program": "our DFT code", "energy_above_hull_meV_per_atom": 6, "magnetic_order": "none"}, "notes_on_the_results": {"notes": ["Part of Y 4d lies far down, among the s bands, which pull its lower mark down to −9.3 eV, and can pull its centre too, which comes out at −3.46 eV, so neither is given as a value.", "Within 1.5 eV of the Fermi level the density of states, per eV and atom and averaged over about 0.1 eV, is highest (0.72) at the upper end of that range. Within 1.5 eV of the Fermi level it is lowest (0.078) at −0.95 eV."]}, "run_times": {"this_property": ["Our DFT code, r²SCAN single point with density of states (12 atoms, 405 k-points, 2,312-point k-mesh for the density of states): 86 s on 16 vCPUs (AMD EPYC)."]}}